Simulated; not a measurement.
{"formula": "Ag3ZrF7", "space_group": "Cm", "property": "orbital make-up of the electronic states", "method": {"name": "r²SCAN, with Löwdin's projections of the states", "program": "our DFT code", "known_error": "In our tests on 61 crystals, our DFT code and VASP agreed within 0.05 eV on a centre and 1 point on a share nine times in ten, but another choice of orbitals often changes a share by 10 to 60% of itself, and typically moves a centre by 0.1 eV, or by 0.3 for an early metal's d and 0.7 for a metal's p."}, "notes": ["Our DFT code projects the states on free atoms' orbitals, made orthogonal by Löwdin's method, and our own script averages over energy, so counts and shares are approximate.", "A shell's centre is the mean energy of the middle 80% of its filled states, over all its element's atoms, and its marks are the means around their 10% and 90% points. Its count includes its share of the bonds, so a formally empty shell has one too.", "What a shell has below the lowest energy that is counted, as in the 2s bands of N, O and F, is left out, so its count can be short.", "Energies are from the valence-band top, and states are counted down to −12 eV. A shell may have gaps between its marks, so its centre is a mean and needn't be a level. Weight in a distant band can pull a mark far out, and the centre too.", "The shares of the highest filled and the lowest empty state are means over any states that are degenerate with them. Those within 0.3 eV can differ, since a flatter band nearby can outweigh that state.", "The remaining notes are on the crystal's structure and ground state.", "r²SCAN puts Cu's and Ag's filled d levels too high, so such a compound's gap is typically 1 to 2 eV too narrow, and can close."], "caution": "Some of these results are doubtful; see the notes after them.", "structure": {"cell": {"a": 7.73, "b": 7.612, "c": 6.272, "beta": 119.99}, "sites": [["Ag", "2a", 0, 0, 0], ["Ag", "4b", 0.0103, 0.214, 0.6062], ["Zr", "2a", 0.5563, 0, 0.1073], ["F", "2a", 0.3392, 0, 0.2043], ["F", "2a", 0.6304, 0, 0.8292], ["F", "2a", 0.8697, 0, 0.2804], ["F", "4b", 0.1453, 0.2884, 0.338], ["F", "4b", 0.3651, 0.1892, 0.8626]], "relaxed_in": "r²SCAN", "starting_structure": "a calculated one from the Alexandria database"}, "values": {"filled_shells": {"Ag 4d": {"electrons_per_atom": 9.9, "centre_eV": -0.91, "lower_mark_eV": -2.7, "upper_mark_eV": -0.2}, "Zr 4d": {"electrons_per_atom": 1.5, "centre_eV": -5.01, "lower_mark_eV": -5.4, "upper_mark_eV": -2.8}, "F 2p": {"electrons_per_atom": 5.6, "centre_eV": -3.88, "lower_mark_eV": -5.2, "upper_mark_eV": -2.1}}, "shares_within_0.3_eV_of_the_valence_band_top_percent": {"Ag 4d": 81, "F 2p": 18, "the rest": 1}, "shares_within_0.3_eV_of_the_conduction_band_bottom_percent": {"Ag 4d": 7, "F 2p": 7, "the rest": 85}, "shares_of_the_highest_filled_state_percent": {"Ag 4d": 79, "F 2p": 20}, "shares_of_the_lowest_empty_state_percent": {"Ag 4d": 8, "F 2p": 5, "the rest": 86}}, "ground_state": {"method": "r²SCAN", "program": "our DFT code", "energy_above_hull_meV_per_atom": 15, "magnetic_order": "none"}, "notes_on_the_results": {"notes": ["The rest of the states lies in shells that aren't named, such as most elements' outer s, or in no orbital, as between the atoms. At the conduction-band bottom it is so large that the named shells are a poor description. Most metals' empty p shells aren't projected on, so their neighbours' counts and shares take in part of that weight."]}, "run_times": {"this_property": ["Our DFT code, r²SCAN single point with density of states (11 atoms, 5×5×5 k-mesh, 1,210-point k-mesh for the density of states): 29 s on 16 vCPUs (AMD EPYC)."]}}